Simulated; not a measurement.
{"formula": "Bi7O5F11", "space_group": "C2", "property": "relaxed structure and ground state", "method": {"name": "r²SCANh", "program": "dft", "in_general": "The crystal is relaxed with density functional theory in a plane-wave PAW code, using r²SCANh, a hybrid of r²SCAN with a tenth of exact exchange, with spin. DFT starts from a learned potential's guess (PET-MAD or PET-OMat) where that lies near the starting structure, and from the starting structure too where the guess goes far. A few collinear magnetic orders are tried wherever a moment survives, and the relaxation keeps the starting symmetry unless such an order lowers it. All this is at 0 K, for perfectly ordered crystals, without zero-point energy, spin–orbit coupling, a Hubbard U or long-range dispersion forces. Here r²SCAN relaxes each crystal first and searches its magnetic orders. r²SCANh then relaxes it again on a coarser k-mesh, and its energy is corrected to the usual mesh by the change that r²SCAN shows between the two. That leaves an error of about 2 meV per atom in an insulator, and up to 20 in a metal. Where both functionals give a crystal no moments and a gap of over 0.15 eV, and r²SCAN shows that the coarser mesh displaces its structure, that is corrected in the same way.", "caveats": ["Spin–orbit coupling, which is left out, may narrow this gap. In our tests on 266 insulators with bismuth, pooled over methods from PBE and r²SCAN to hybrids and G₀W₀, it took 0.45 eV off the gap in the median, and up to 1.7."]}, "structure": {"cell": {"a": 13.537, "b": 5.528, "c": 9.154, "beta": 95.79}, "sites": [["Bi", "2a", 0, 0, 0], ["Bi", "4c", 0.0691, 0.6096, 0.7122], ["Bi", "4c", 0.1246, 0.0235, 0.4205], ["Bi", "4c", 0.1931, 0.5969, 0.1392], ["O", "2b", 0, 0.811, 0.5], ["O", "4c", 0.0566, 0.8247, 0.2261], ["O", "4c", 0.1067, 0.7304, 0.9508], ["F", "2b", 0, 0.3045, 0.5], ["F", "4c", 0.0573, 0.3344, 0.2163], ["F", "4c", 0.1415, 0.972, 0.6923], ["F", "4c", 0.1801, 0.2447, 0.9807], ["F", "4c", 0.189, 0.6616, 0.4642], ["F", "4c", 0.2429, 0.9671, 0.2414]], "relaxed_in": "r²SCANh", "starting_structure": "a measured one from the Crystallography Open Database", "before_relaxation": {"space_group": "C2", "cell": {"a": 13.524, "b": 5.529, "c": 9.189, "beta": 96.17}, "sites": [["Bi", "2a", 0, 0, 0], ["Bi", "4c", 0.0689, 0.6034, 0.7129], ["Bi", "4c", 0.1258, 0.0182, 0.4208], ["Bi", "4c", 0.1939, 0.5904, 0.1396], ["O", "2b", 0, 0.7394, 0.5], ["O", "4c", 0.076, 0.8084, 0.23], ["O", "4c", 0.101, 0.7234, 0.958], ["F", "2b", 0, 0.3204, 0.5], ["F", "4c", 0.053, 0.3134, 0.215], ["F", "4c", 0.141, 0.9934, 0.703], ["F", "4c", 0.181, 0.2354, 0.983], ["F", "4c", 0.195, 0.6744, 0.446], ["F", "4c", 0.245, 0.9864, 0.233]]}}, "values": {"volume_Å3_per_atom": 14.81, "density_g_per_cm3": 8.54, "formation_energy_eV_per_atom": -2.183, "band_gap_eV": 5.31, "least_direct_gap_eV": 5.31, "magnetic_order": "none"}, "measured": ["Measured at 293 K: a = 13.524 Å, b = 5.529 Å, c = 9.189 Å and β = 96.17° (European Journal of Solid State and Inorganic Chemistry 31, 943, 1994; COD 6000685). The relaxed volume is 0.2% smaller. In the measured cell, the relaxed fractional coordinates put the farthest atom 0.37 Å from its measured place. One F atom's nearest neighbours in the measured crystal include O at 2.32 Å, and in the relaxed one those two lie 2.80 Å apart."], "notes_on_the_results": {"notes": ["Relaxed Bi₇O₅F₁₁: space group C2, 23 atoms in the primitive cell, 14.81 Å³ per atom, 8.54 g/cm³", "Neighbours: Bi1 has 4 O (2 at 2.15 and 2 at 2.34 Å) and 4 F (2 at 2.76 and 2 at 2.81 Å). Bi2 has 3 O (1 at 2.20, 1 at 2.29 and 1 at 2.35 Å) and 5 F at 2.25 to 2.94 Å [1 more F at 3.41 Å]. Bi3 has 6 F at 2.20 to 2.74 Å and 2 O at 2.21 and 2.24 Å. Bi4 has 2 O at 2.12 and 2.43 Å and 5 F at 2.28 to 2.68 Å [1 more F at 3.00 Å]. O1 and O2 have 4 Bi at 2.20 to 2.43 Å. O3 has 3 Bi (1 at 2.12, 1 at 2.15 and 1 at 2.29 Å). F1 and F2 have 4 Bi at 2.43 to 2.76 Å. F3 and F6 have 3 Bi at 2.25 to 2.68 Å. F4 has 3 Bi (1 at 2.28, 1 at 2.42 and 1 at 2.81 Å, the nearest two 124° apart). F5 has 4 Bi (1 at 2.20 and 3 at 2.74 to 3.00 Å). The shortest Bi–Bi distance is 3.57 Å.", "DFT ends in this structure both from the starting structure and from a learned potential's guess. Those two relaxations were in r²SCAN, from whose result r²SCANh went on.", "Formation energy: −2.183 eV per atom, from rhombohedral Bi (space group R-3m), O₂ molecules and F₂ molecules.", "Magnetism: no moments.", "r²SCAN had relaxed the crystal to 14.89 Å³ per atom.", "Band gap (r²SCANh): 5.31 eV, direct, at the zone-boundary point k = (1, 0, 0). The valence bands are as high at a point near k = (0.72, 0, 0.34), to within 0.01 eV. Spin–orbit coupling, which is left out, may narrow this gap. In our tests on 266 insulators with bismuth, pooled over methods from PBE and r²SCAN to hybrids and G₀W₀, it took 0.45 eV off the gap in the median, and up to 1.7. On this structure r²SCAN's gap is 4.58 eV, from a point near k = (0, 0.35, 0.5) to the zone-boundary point k = (1, 0, 0), and its least direct gap is 4.60 eV. Here k is in the reciprocal axes of the conventional cell."]}, "run_times": {"this_calculation": ["The learned potential PET-MAD, first guess at the structure, which DFT may not use (23 atoms): 12 s on 4 vCPUs (AMD EPYC).", "r²SCAN single point, 3 runs (23 atoms): from 11 s (12 k-points) to 36 s (30 k-points, spin-polarised) on 4 vCPUs (AMD EPYC), summing to 83 s.", "r²SCAN single point, 2 runs (23 atoms): 12 s (120 k-points) and 13 s (108 k-points) on 16 vCPUs (AMD EPYC).", "r²SCAN relaxation, 2 runs (23 atoms, 7 steps): 11 s (24 k-points) and 17 s (30 k-points) on 16 vCPUs (AMD EPYC).", "r²SCANh relaxation (23 atoms, 12 k-points, 6 steps): 34 s on 16 vCPUs (AMD EPYC).", "r²SCAN single point with band energies, 2 runs (23 atoms, 30 k-points): 18 s (bands at 79 k-points) and 25 s (bands at 57 k-points) on 16 vCPUs (AMD EPYC).", "r²SCANh single point with band energies (23 atoms, 24 k-points, bands at 5 k-points): 1.9 min on 16 vCPUs (Intel Xeon).", "Together these used 72 vCPU-minutes."]}}